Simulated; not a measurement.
{"formula": "Hf2FeGa3", "space_group": "P6_3/mmc", "property": "relaxed structure and formation energy", "method": {"name": "r²SCAN", "program": "dft", "known_error": "On magnetic metals in our tests, it missed measured formation enthalpies by 0.08 eV per atom and volumes by 2% on average. Its competing phases and elements may have used any of our builds. Put on one zero, their energies agreed within 0.13 meV per atom in nine of ten, but about one magnetic run in fifty ended in another state."}, "notes": ["A learned potential took the relaxation's first steps, and DFT finished it. No distortion of lower symmetry was looked for, except any that an order of spins or orbitals brings, so the crystal may be unstable against one.", "The values with spin–orbit coupling rest on a further run, with no atom moved and the spins started along c. All the others leave it out.", "The hull is built from a list of measured and predicted phases of these elements, in the same method. Most of those were relaxed by a learned potential and then loosely by DFT, which in a few left the potential's cell as it was.", "In our tests the cohesive energies of 22 transition metals missed by 0.4 eV per atom on average, and a compound carries its elements' errors in proportion.", "The states at the Fermi level are averaged over about 0.1 eV.", "The formation energy is relative to hcp Hf, ferromagnetic bcc Fe and α-Ga.", "Our list of phases has no other structure of this formula, so none was compared.", "r²SCAN puts the magnetic metals Cr, Fe and Co too low in energy beside many of their compounds, so one that has been made can seem unstable, most of all where that element is among its competing phases. In our tests, the formation energies of CoSb, Co₂P, Zr₂Co, HfCo₂, FeGe, FeSi and Cr₃Si lay about 0.1 to 0.2 eV per atom above measured ones, but those of Pt's alloys with Cr or Fe (CrPt₃, FePt, FePt₃ and Fe₃Pt) lay about as far below.", "r²SCAN can give a metal moments that are too large, or that the real one lacks, and can choose the wrong order."], "caution": "Some of these results are doubtful; see the notes after them.", "values": {"formation_energy_eV_per_atom": -0.439, "energy_above_hull_meV_per_atom": 34, "cohesive_energy_eV_per_atom": 4.76, "band_gap_eV": 0.0, "states_at_fermi_level_per_eV_per_atom": 0.45, "unenhanced_sommerfeld_coefficient_mJ_per_K2_per_mol_of_atoms": 1.07, "density_g_per_cm3": 10.77, "volume_Å3_per_atom": 15.99, "magnetic_order": "antiferromagnetic", "kind_of_order_is_decided_in_this_method": true, "net_moment_μB_per_formula_unit": 0.0, "formation_energy_with_spin_orbit_eV_per_atom": -0.44, "band_gap_with_spin_orbit_eV": 0.0, "states_at_fermi_level_with_spin_orbit_per_eV_per_atom": 0.46, "dimensions_of_bonding": 3, "is_polar": false, "nearest_neighbours_Å": {"Fe–Ga": 2.56, "Ga–Ga": 2.56, "Hf–Ga": 2.96}, "neighbours": {"Hf": "9 Ga (3 at 2.96 and 6 at 3.03 Å), 3 Fe at 3.02 Å and 4 Hf (3 at 3.14 and 1 at 3.18 Å)", "Fe": "6 Ga at 2.56 Å and 6 Hf at 3.02 Å [icosahedron]", "Ga": "4 Ga (2 at 2.56 and 2 at 2.60 Å), 2 Fe at 2.56 Å and 6 Hf (2 at 2.96 and 4 at 3.03 Å) [icosahedron]"}, "lowest_mixture_of_other_formulas": [{"formula": "Hf2Ga3", "space_group": "Fdd2", "share_of_atoms": 0.556, "formation_energy_eV_per_atom": -0.561, "structure_is_from": "the Materials Project"}, {"formula": "Fe3Ga", "space_group": "Pm-3m", "share_of_atoms": 0.222, "formation_energy_eV_per_atom": -0.126, "structure_is_from": "the Materials Project"}, {"formula": "HfGa", "space_group": "I4_1/amd", "share_of_atoms": 0.222, "formation_energy_eV_per_atom": -0.604, "structure_is_by_analogy": true}], "energy_above_that_mixture_meV_per_atom": 34}, "structure": {"cell": {"a": 5.163, "c": 8.311}, "sites": [["Hf", "4f", "1/3", "2/3", 0.0587], ["Fe", "2a", 0, 0, 0], ["Ga", "6h", 0.8319, 0.6638, 0.25]], "relaxed_in": "r²SCAN", "before_relaxation": {"source": "a calculated one from the Alexandria database", "space_group": "P6_3/mmc", "cell": {"a": 5.187, "c": 8.236}, "sites": [["Hf", "4f", "1/3", "2/3", 0.0567], ["Fe", "2a", 0, 0, 0], ["Ga", "6h", 0.8334, 0.6668, 0.25]]}}, "notes_on_the_results": {"notes": ["The HfGa in the mixture lies 29 meV per atom below a measured form, which is in space group Pbcm (COD 1522450).", "A non-collinear magnetic order, of which none was calculated, is likely to be lower."]}, "run_times": {"relaxation_and_ground_state": ["The learned potential PET-OMat, first guess at the structure, which DFT may not use (12 atoms): 10 s on 4 vCPUs (AMD EPYC).", "r²SCAN single point, 6 runs (12 atoms): from 15 s (75 k-points, spin-polarised) to 49 s (384 k-points, spin-polarised, light settings) on 4 vCPUs (Intel Xeon), summing to 3.1 min.", "r²SCAN single point, 13 runs (spin-polarised): from 6 s (12 atoms, 320 k-points, light settings) to 39 s (24 atoms, 256 k-points, light settings) on 16 vCPUs, summing to 3.3 min.", "r²SCAN relaxation, 2 runs (spin-polarised): 13 s (12 atoms, 245 k-points, 5 steps) and 28 s (24 atoms, 108 k-points, 4 steps) on 16 vCPUs (AMD EPYC).", "r²SCAN single point with band energies (24 atoms, 224 k-points, bands at 135 k-points, spin-polarised): 3.4 min on 16 vCPUs (Intel Xeon).", "r²SCAN single point with density of states (24 atoms, 54 k-points, 432-point k-mesh for the density of states, spin-polarised): 1.9 min on 16 vCPUs (Intel Xeon).", "r²SCAN+SOC single point with density of states (24 atoms, 54 k-points, 432-point k-mesh for the density of states): 2.0 min on 16 vCPUs (AMD EPYC).", "Together these used 3.2 vCPU-hours."]}}